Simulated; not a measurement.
{"formula": "EuB6", "space_group": "Pm-3m", "property": "relaxed structure and ground state", "method": {"name": "AM05", "program": "VASP 6.6.1", "in_general": "The crystal is relaxed with density functional theory in VASP, a plane-wave PAW code, using AM05, a GGA functional, with spin. DFT starts from a learned potential's guess (PET-MAD or PET-OMat) where that lies near the starting structure, and from the starting structure too where the guess goes far. A few collinear magnetic orders are tried wherever a moment survives, and the relaxation keeps the starting symmetry unless such an order lowers it. All this is at 0 K, for perfectly ordered crystals, without zero-point energy, spin–orbit coupling, a Hubbard U or long-range dispersion forces. VASP gives the energies, forces and stresses, and our own optimiser moves the atoms and the cell, with the stress corrected for the finite cutoff."}, "notes": ["Eu's 4f electrons are in the valence. Functionals often place such levels poorly, and we haven't tested AM05 on them."], "caution": "Some of these results are doubtful; see the notes after them.", "structure": {"cell": {"a": 4.126}, "sites": [["Eu", "1a", 0, 0, 0], ["B", "6f", 0.2007, 0.5, 0.5]], "relaxed_in": "AM05", "starting_structure": "a measured one from the Crystallography Open Database", "before_relaxation": {"space_group": "Pm-3m", "cell": {"a": 4.19}, "sites": [["Eu", "1a", 0, 0, 0], ["B", "6f", 0.2043, 0.5, 0.5]]}}, "values": {"volume_Å3_per_atom": 10.04, "density_g_per_cm3": 5.12, "formation_energy_eV_per_atom": -0.469, "band_gap_eV": 0.0, "magnetic_order": "antiferromagnetic", "net_spin_moment_μB_per_formula_unit": 0.0, "largest_atomic_spin_moment_μB": 6.62}, "measured": ["Measured at an unlisted temperature: a = 4.190 Å (Tarascon et al., Solid State Communications, 1981; COD 1008905). The relaxed volume is 4.5% smaller. In the measured cell, the relaxed fractional coordinates put every atom within 0.02 Å of its measured place."], "notes_on_the_results": {"notes": ["Relaxed EuB₆: space group Pm-3m, 7 atoms in the primitive cell, 10.04 Å³ per atom, 5.12 g/cm³", "Neighbours: Eu has 24 B at 3.03 Å. B has 5 B (1 at 1.66 and 4 at 1.75 Å) and 4 Eu at 3.03 Å.", "Formation energy: −0.469 eV per atom, from hcp Eu (space group P6_3/mmc, ferromagnetic in AM05; AM05 puts this form 16 meV per atom lower than bcc Eu) and α-rhombohedral B (space group R-3m).", "Magnetism: undecided, since the lowest states are too close to rank with confidence. One has a net moment of 6.8 μB per formula unit, and the results here are for another, which is antiferromagnetic, with no net moment. Spins are opposed in 1/3 of the Eu–Eu pairs at 4.13 Å and in 2/3 at 5.84 Å. The spins form alternating (100) layers, 4.1 Å apart. The moments within atomic spheres, whose radii are about 0.4 of each atom's shortest bond and so grow with it, are Eu ±6.62 μB.", "This is the lowest state found from four collinear starts. On the structure relaxed from parallel spins, rougher runs with fewer k-points give the states these energies in meV per Eu, by the share of Eu–Eu pairs that are opposed: parallel, 0; this order (1/3 at 4.13 Å), +0.9; 2/3 at 4.13 Å, +1.5; all at 4.13 Å, +7.5. With the full k-points, and relaxed only where that promised a gain, this state lies 5.4 meV per Eu below parallel spins. This order promised next to none, so its structure is the one to which the parallel start relaxed.", "Band gap (AM05): none, so it is a metal. The density of states at the Fermi level, averaged over about 0.1 eV, is 0.40 per eV per atom."]}, "run_times": {"this_calculation": ["VASP, AM05 single point, 9 runs (spin-polarised): from 20 s (7 atoms, 5×5×5 k-mesh, light settings) to 78 s (14 atoms, 432 k-points) on 16 vCPUs, summing to 6.6 min.", "The learned potential PET-OMat, finite-difference Hessian to precondition DFT's relaxation (7 atoms): 10 s on 4 vCPUs (AMD EPYC).", "VASP, AM05 relaxation (7 atoms, 7×7×7 k-mesh, spin-polarised, 3 steps): 67 s on 16 vCPUs (Intel Xeon).", "VASP, AM05 single point with band energies (14 atoms, 432 k-points, bands at 108 k-points, spin-polarised): 2.5 min on 16 vCPUs (Intel Xeon).", "Together these used 2.7 vCPU-hours."]}}